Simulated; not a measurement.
{"formula": "LaAl3", "space_group": "P6_3/mmc", "property": "relaxed structure and ground state", "method": {"name": "PBE+D3", "program": "dft", "in_general": "The crystal is relaxed with density functional theory in a plane-wave PAW code, using PBE+D3, with spin. That is PBE, a GGA functional, with the D3(BJ) correction for dispersion forces. DFT starts from a learned potential's guess (PET-MAD or PET-OMat) where that lies near the starting structure, and from the starting structure too where the guess goes far. A few collinear magnetic orders are tried wherever a moment survives, and the relaxation keeps the starting symmetry unless such an order lowers it. All this is at 0 K, for perfectly ordered crystals, without zero-point energy, spin–orbit coupling or a Hubbard U."}, "values": {"volume_Å3_per_atom": 21.49, "density_g_per_cm3": 4.25, "formation_energy_eV_per_atom": -0.429, "band_gap_eV": 0.0, "magnetic_order": "none"}, "structure": {"cell": {"a": 6.592, "c": 4.57}, "sites": [["La", "2c", "1/3", "2/3", 0.25], ["Al", "6h", 0.8606, 0.7212, 0.25]], "relaxed_in": "PBE+D3", "starting_structure": "a calculated one from the Materials Project", "before_relaxation": {"space_group": "P6_3/mmc", "cell": {"a": 6.695, "c": 4.622}, "sites": [["La", "2c", "1/3", "2/3", 0.25], ["Al", "6h", 0.8645, 0.729, 0.25]]}}, "notes_on_the_results": {"notes": ["Relaxed LaAl₃: space group P6_3/mmc, 8 atoms in the primitive cell, 21.49 Å³ per atom, 4.25 g/cm³", "Neighbours: La has 12 Al (6 at 3.18 and 6 at 3.31 Å) [distorted anticuboctahedron]. Al has 6 Al (2 at 2.76 and 4 at 2.78 Å) and 4 La (2 at 3.18 and 2 at 3.31 Å).", "Formation energy: −0.429 eV per atom, from double hcp La (space group P6_3/mmc) and fcc Al (space group Fm-3m).", "Magnetism: no moments survive from a start with parallel spins.", "Band gap (PBE+D3): none, so it is a metal. The density of states at the Fermi level, averaged over about 0.1 eV, is 0.38 per eV per atom."]}, "run_times": {"this_calculation": ["PBE+D3 single point, 4 runs (8 atoms): from 4 s (216 k-points, light settings) to 13 s (704 k-points) on 4 vCPUs, summing to 34 s.", "PBE+D3 relaxation, 2 runs (8 atoms): 21 s (288 k-points, 6 steps) and 21 s (704 k-points, 4 steps) on 4 vCPUs.", "PBE+D3 single point with band energies (8 atoms, 324 k-points, bands at 130 k-points): 17 s on 4 vCPUs (Intel Xeon).", "s-dftd3, D3 dispersion energies at several volumes (8 atoms): 1 s on 4 vCPUs (AMD EPYC).", "Together these used 6.3 vCPU-minutes."]}}